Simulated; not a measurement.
{"step": "MoN* → Mo* + N*", "face": "Mo(110)", "about": "Part of a network of reactions for the thermal atomic layer deposition of Mo on itself. The slab was cut from the crystal at rev-vdW-DF2's lattice (a = 3.149 Å), and is 6.7 Å thick, with its lowest 50% of atoms held. In rev-vdW-DF2's tests of this slab with Cl, CO and an adatom, a finer k-mesh than the energies' moved an energy of adsorption by up to 0.03 eV (1.5%), a wider cell (where the site was the same) by 0.02 eV (0.8%), and more held layers by 0.02 eV (0.9%), where the percentages are of those energies' mean size. ", "method": "Plane-wave PAW DFT in our DFT code. rev-vdW-DF2 made the structures and vibrations, from starts that learned potentials proposed, and r²SCAN+rVV10, optB88-vdW and RPBE are single points on those structures. optB88-vdW is close kin to rev-vdW-DF2, so their agreement shows little, and RPBE has no dispersion, so it binds large fragments too weakly. A star marks what is adsorbed. Each fragment is alone in its cell on a clean face, where a film that grows is crowded and rough. Energies are electronic, with no zero-point energy unless they say so. The slab is Mo64, with its lowest 32 atoms held, in a cell of 1.12 nm² by 22.5 Å, with a dipole correction. Its k-mesh is 2×2 shifted for structures and 3×3 for energies, which are extrapolated from a Gaussian smearing of 0.2 eV. Each energy had a search for lower electronic states. rev-vdW-DF2's also tested for a magnet, and the other methods have spin only where it found one. Wavenumbers are with the slab held still, so by the reduced mass the stretch of a bond to one of its atoms is too low, by up to about half where that atom is much the lighter. Reactants and products are each at their lowest found, and apart, from runs that aren't among those timed here. Atoms count as bonded within 1.22 times the sum of their covalent radii plus 0.1 Å, and hollows of different stacking aren't told apart.", "search": "The learned potential PET-MAD began 18 scans and 40 guesses with the bonds half made, and refined the lowest, which it also tried at 24 other places. Another learned potential climbed from 32 copies of the lowest tops. DFT tried 2 of the lowest paths, and a lower one may exist. Moves between sites and conformers are taken to be faster than the step. One calculator jumped between all these structures, which is the likely cause of any warning on its trajectory's energy.", "known_errors": ["Against 15 barriers of small molecules on Ru, Rh, Ir and NiAl, derived from measurements (three are those of functionals that match molecular beams, one of them RPBE), the mean absolute error was 0.41 eV (46% of the mean size) in rev-vdW-DF2, 0.50 (55%) in r²SCAN+rVV10, 0.35 (39%) in optB88-vdW and 0.16 (18%) in RPBE. On average rev-vdW-DF2 put the 7 from the gas 0.56 eV (77%) too low, the 5 splittings on the surface 0.29 eV (31%) too low and the 3 recombinations 0.28 eV (22%) too high. In rev-vdW-DF2, 29 differences between them of over 0.2 eV (0.87 on average) were 58% off, and 86% had the right sign. So rev-vdW-DF2 missed our pass mark (0.2 eV and 25%, with differences under 50% off and 85% right in sign). RPBE met it. Trends between faces are barely tested. No measured case had a halogen, a precursor or a large ligand, or was on Mo or a silicide.", "In all 26 whole reactions that were checked against tabulated enthalpies (of metal halides, carbonyls and RuO₄), all four methods put the way from the gaseous precursor to the film too far uphill, by a mean 1.6 to 1.9 eV a molecule (47% to 57% of the mean size). Their spread doesn't show this error, and how it's shared among the steps is unknown.", "A random 162 steps were searched again on PET-MAD alone, about three times as hard and from another seed. In rev-vdW-DF2 its top was over 0.1 eV lower (about 14% of a typical barrier) in 24, and that much higher in 11. Only 10 of the lower ones were converged saddles that lead to the products, and those were at most 0.5 eV lower.", "As a test of the program alone, VASP made r²SCAN+rVV10 single points on the same structures for 1099 steps of smaller fragments without spin. Its barriers differed from our DFT code's by a mean 0.004 eV (0.6% of their mean size), and by at most 0.03."], "outcome": "The top is a saddle that was converged on DFT's forces, with a negative curvature along its mode. DFT relaxations from its two sides gave the structures before and after it. Those could stop at 0.05 eV/Å, so either may be a shelf and no true minimum.", "top_above_the_reactants_eV": {"rev-vdW-DF2": 0.52, "r²SCAN+rVV10": 0.5, "optB88-vdW": 0.49, "RPBE": 0.49, "range": "0.03 eV, 6% of their mean size (0.03 eV without RPBE)"}, "reaction_energy_eV": {"rev-vdW-DF2": 0.04, "r²SCAN+rVV10": 0.01, "optB88-vdW": 0.0, "RPBE": -0.03, "range": "0.07 eV, of values near zero (0.04 eV without RPBE)", "signs": "too near zero to tell"}, "rates": {"about": "By transition-state theory, at kT/h over the highest in free energy of the top and the two sides, with no tunnelling, diffusion or count of equivalent paths. Where two fragments meet, a constant is per site, and is to be multiplied by both coverages. The adsorbate's atoms vibrate harmonically on a rigid slab, with imaginary modes and those under 50 cm⁻¹ raised to that, which understates the entropy of what is loosely bound.", "°C": [200, 300, 400], "forward": {"rev-vdW-DF2_zero_point_change_to_the_top_eV": -0.02, "rev-vdW-DF2_prefactor_over_the_top_at_300_°C_per_s": "8.4e+12", "log10_rate_constant_per_s": {"rev-vdW-DF2": [7.6, 8.5, 9.2], "r²SCAN+rVV10": [7.8, 8.7, 9.4], "optB88-vdW": [7.9, 8.8, 9.4], "RPBE": [7.9, 8.8, 9.4], "range": [0.3, 0.3, 0.2], "range_without_RPBE": [0.3, 0.3, 0.2]}}, "backward": {"rev-vdW-DF2_zero_point_change_to_the_top_eV": -0.02, "rev-vdW-DF2_prefactor_over_the_top_at_300_°C_per_s": "4.8e+12", "log10_rate_constant_per_s": {"rev-vdW-DF2": [7.7, 8.6, 9.2], "r²SCAN+rVV10": [7.6, 8.5, 9.1], "optB88-vdW": [7.6, 8.5, 9.1], "RPBE": [7.3, 8.2, 8.9], "range": [0.4, 0.4, 0.3], "range_without_RPBE": [0.1, 0.1, 0.1]}}}, "in_rev-vdW-DF2": {"apart": {"MoN*": "Mo to 4 Mo; N to 3 Mo", "Mo*": "Mo to 4 Mo", "N*": "N to 3 Mo"}, "along_the_path": {"before": {"eV_against_the_top_on_the_structures_mesh": -0.5, "parting_Mo1–N2_Å": 2.02, "bonded": "Mo to 4 Mo; N to 3 Mo"}, "top": {"eV_against_the_top_on_the_structures_mesh": 0.0, "parting_Mo1–N2_Å": 2.98, "bonded": "Mo to 4 Mo; N to 3 Mo"}, "after": {"eV_against_the_top_on_the_structures_mesh": -0.4, "parting_Mo1–N2_Å": 3.52, "bonded": "Mo to 4 Mo; N to 3 Mo"}}, "at_the_top": {"bonds_to_the_slab_Å": {"Mo1–Mo(s)": [2.4, 2.44, 2.57, 3.08], "N2–Mo(s)": [1.94, 1.98, 2.32]}, "bader_charge_e": -1.2, "bader_charges_e": {"Mo1": 0.02, "N2": -1.22}, "work_function_eV": {"clean": 4.84, "with_it": 4.53}, "d_band_centre_of_the_bonded_atoms_when_clean_eV": -0.21, "largest_move_of_a_slab_atom_Å": 0.12, "wavenumbers_cm-1": "53i 81 119 228 484 509", "structure_Å": "Mo1 0.00 0.00 1.82; N2 -0.97 2.74 1.19; Mo(s) -1.16 -1.06 0.01; Mo(s) -2.07 1.50 0.11; Mo(s) 1.62 -1.02 0.12; Mo(s) 0.69 1.56 0.08; Mo(s) -0.21 4.14 0.09"}}, "run_times": ["a search for a fragment's poses with the learned potential PET-MAD (66 atoms): 140 s on 16 vCPUs (AMD EPYC).", "a search for a step's saddles with the learned potential PET-MAD (66 atoms): 459 s on 16 vCPUs (AMD EPYC).", "rev-vdW-DF2 search for a saddle and its ends in our DFT code, with the learned potential PET-MAD choosing the steps (66 atoms): 801 s on 16 vCPUs (AMD EPYC).", "rev-vdW-DF2 relaxation of a slab in our DFT code (64 atoms): 29 s on 16 vCPUs (AMD EPYC).", "rev-vdW-DF2 single point on a slab in our DFT code, with a search for lower electronic states, 3 runs (64 to 66 atoms): 19 to 360 s each on 16 vCPUs (AMD EPYC).", "r²SCAN+rVV10 single point on a slab in our DFT code, with a search for lower electronic states, 2 runs (64 to 66 atoms): 123 to 235 s each on 16 vCPUs (AMD EPYC).", "optB88-vdW single point on a slab in our DFT code, with a search for lower electronic states, 2 runs (64 to 66 atoms): 37 to 57 s each on 16 vCPUs (AMD EPYC).", "RPBE single point on a slab in our DFT code, with a search for lower electronic states, 2 runs (64 to 66 atoms): 32 to 47 s each on 16 vCPUs (AMD EPYC).", "searches for saddles and their ends with a learned potential, and not DFT (66 atoms): 25 s on one shared H100.", "rev-vdW-DF2 force constants of an adsorbate by finite differences in our DFT code (66 atoms): 182 s on 16 vCPUs (AMD EPYC)."]}